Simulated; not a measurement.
{"formula": "Mn6Co5Ga", "space_group": "Cmmm", "property": "magnetocrystalline anisotropy and orbital moments", "method": {"name": "r²SCAN with spin–orbit coupling, in the projected form, by second variation, summed by tetrahedra, without the spins' canting", "program": "dft", "known_error": "On 20 ferromagnetic metals in our tests, given their measured structures and orders, it had the measured easy direction for 16 and the anisotropy constant within a factor of two for 10, but another order can reverse its sign. r²SCAN has no unique form for spins that can tilt. On 60 random magnets with small cells, in the DFT code but with smearing, older PAW data and coarser k-meshes, the spin–orbit part in its multicollinear form, which we trust less, differed from the projected form's by a median of 21%, and had the other sign for 6."}, "notes": ["These values belong to the calculated collinear order, which may well not be the real one, and another order would have others.", "The anisotropy field is 2K/M, the magnetic hardness is √(K/μ₀M²), and the bound on the energy product is for a coercivity as large as that field.", "The anisotropy is for 0 K, and includes the dipolar energy. We haven't tested the orbital moments against measurements.", "An element's sites are numbered as they come in the structure.", "The remaining notes are on the crystal's structure and ground state.", "r²SCAN puts the magnetic metals Cr, Fe and Co too low in energy beside many of their compounds, so one that has been made can seem unstable, most of all where that element is among its competing phases.", "r²SCAN can give a metal moments that are too large, or that the real one lacks, and can choose the wrong order.", "r²SCAN's large moments on Mn made several metals' volumes over 5% too large in our tests."], "structure": {"cell": {"a": 4.099, "b": 12.304, "c": 5.844}, "sites": [["Mn", "4k", 0, 0, 0.2326], ["Mn", "8n", 0, 0.3274, 0.2436], ["Co", "2b", 0.5, 0, 0], ["Co", "4i", 0, 0.1653, 0], ["Co", "4j", 0, 0.1639, 0.5], ["Ga", "2c", 0.5, 0, 0.5]], "relaxed_in": "r²SCAN", "starting_structure": "a calculated one from the Alexandria database"}, "values": {"anisotropy_constant_MJ_per_m3": 0.3, "anisotropy_energy_meV_per_magnetic_atom": 0.025, "easy_axis": "c", "hard_axis": "b", "direction_is_clear_of_the_k_point_error": true, "anisotropy_field_T": 0.35, "magnetic_hardness_parameter": 0.29, "bound_on_the_energy_product_kJ_per_m3": 506, "spin_magnetisation_T": 2.15, "orbital_moments_μB": {"spins along c": {"Mn1": 0.013, "Mn2": 0.011, "Co1": 0.049, "Co2": 0.047, "Co3": 0.052}, "spins along a": {"Mn1": 0.01, "Mn2": 0.01, "Co1": 0.054, "Co2": 0.047, "Co3": 0.052}}}, "ground_state": {"method": "r²SCAN", "program": "dft", "energy_above_hull_meV_per_atom": 26, "magnetic_order": "ferromagnetic"}, "notes_on_the_results": {"notes": ["Spin–orbit coupling is added to the collinear state by second variation. In r²SCAN the spin moments within atomic spheres are Mn1 3.27, Mn2 3.31, Co1 1.65, Co2 1.57, Co3 1.60, Ga −0.16 μB. The magnetic atoms are taken to be those of Mn1, Mn2, Co1, Co2 and Co3.", "The easiest direction is c. Spins along a cost 0.0253 meV per magnetic atom more, and along b, the hardest, 0.0274. The barrier between the first two is K = 0.303 MJ/m³, to within about 0.011 from the k-points and how they are summed.", "In meV per magnetic atom, the energy along a less that along c is made of +0.0261 from spin–orbit coupling in second variation with smearing, +0.0008 from removing the smearing and −0.0016 from the dipolar fields between the atoms (without a sample's shape). Half the change in each element's spin–orbit energy is Mn +0.0124, Co +0.0136, Ga +0.0001. That splits what two elements cause together equally between them, and would add up to the first part if second order were exact.", "Orbital moments are means over a site's atoms, projected on orthogonalised (Löwdin) atomic orbitals, in second variation, and positive where parallel to the atom's spin.", "The dipolar part is summed over the spin density of the run without spin–orbit coupling. It leaves out each atom's field on itself, taking an atom to be all the points that lie nearest to it.", "In its projected form, r²SCAN sees the spin density only along the direction that is being tested, so a tilt of the spins away from that direction has no exchange field. Symmetry lets the spins cant when they lie along some of these directions. The projected form leaves out the energy of that canting, which can exceed the whole anisotropy, and reverse its sign.", "The finest k-mesh has 2,592 points. The directions' energies are summed on it by tetrahedra, which have no smearing but converge more slowly with the k-mesh. The density, the spin and orbital moments and the elements' shares have a Gaussian smearing of 0.1 eV. The PAW data and the cutoff, of 561 eV, are the defaults of the DFT code."]}, "run_times": {"this_property": ["r²SCAN single point (12 atoms, 324 k-points, spin-polarised): 53 s on 8 vCPUs (Intel Xeon).", "NumPy and SciPy, dipolar sum over the spin density: 9 s on 8 vCPUs (Intel Xeon).", "r²SCAN single point with force-theorem magnetic anisotropy, continued from the converged state (12 atoms, 324 k-points, 2,592-point k-mesh for the non-self-consistent bands, spin-polarised): 17 min on 8 vCPUs (Intel Xeon).", "Together these used 2.3 vCPU-hours."]}}